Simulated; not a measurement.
{"formula": "Ag2CoPdF6", "space_group": "P-1", "property": "band gap", "method": {"name": "HSE06, without phonons or spin–orbit coupling", "program": "dft", "known_error": "In our tests on 44 magnetic insulators of 3d metals, HSE06 missed the measured gap, mostly an edge of absorption, by 0.7 eV on average, and was usually too wide."}, "notes": ["Whether the gap is direct is judged in the zone of the magnetic cell, which is twice as large as the crystal's primitive cell and folds its bands.", "Excitations within a partly filled d shell can absorb light far below this gap.", "The remaining notes are on the crystal's structure and ground state.", "r²SCAN+U can choose the wrong magnetic order, or give one to a crystal that really has none."], "caution": "The crystal's structure or ground state is in some doubt; see the notes after the results.", "structure": {"cell": {"a": 4.713, "b": 5.476, "c": 5.884, "alpha": 64.19, "beta": 76.5, "gamma": 88.91}, "sites": [["Ag", "2i", 0.2644, 0.7221, 0.5363], ["Co", "1a", 0, 0, 0], ["Pd", "1e", 0.5, 0.5, 0], ["F", "2i", 0.1347, 0.6079, 0.1623], ["F", "2i", 0.2366, 0.1265, 0.6356], ["F", "2i", 0.3029, 0.1384, 0.1171]], "relaxed_in": "r²SCAN+U (U = 2.3 eV on Co)", "starting_structure": "a calculated one from the Alexandria database"}, "values": {"band_gap_eV": 2.86, "gap_type": "indirect", "least_direct_gap_eV": 2.92, "sizes_of_the_largest_moments_within_atomic_spheres_μB": {"Co": 2.62}}, "ground_state": {"method": "r²SCAN+U", "program": "dft", "energy_above_hull_meV_per_atom": 21, "band_gap_eV": 1.45, "magnetic_order": "antiferromagnetic", "kind_of_order_is_decided_in_this_method": false}, "notes_on_the_results": {"notes": ["The remaining notes are on the crystal's structure and ground state.", "The magnetic order is undecided, since the lowest states are too close to rank with confidence."]}, "run_times": {"this_property": ["HSE06 single point with band energies (20 atoms, 30 k-points, bands at 6 k-points, spin-polarised): 2.0 min on 16 vCPUs (AMD EPYC)."]}}